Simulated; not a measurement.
{"material": "amorphous Zr₇₂Ta₂₁Lu₇ oxide", "nominal_atomic_percent": {"Lu": 2.28, "O": 67.43, "Ta": 6.84, "Zr": 23.45}, "how_its_cells_were_made": "The learned potential PET-MAD-S 1.6 cooled 6 melts of about 100 atoms (starting temperature 3600 to 4200 K) at 86 to 250 K/ps, with its pressure corrected to DFT's, to 45% of their starting temperature, and then to 300 K in a few ps. VASP, in r²SCAN+rVV10 without spin, then relaxed each glass's atoms and volume at 0 K. Springs kept the hot anions from pairing. So fast a quench leaves more disorder than a real glass has, and the composition may really crystallise or unmix.", "cell": "Number 5 of 6. One cell's values scatter about the glass's.", "atoms_in_the_cell": {"Lu": 3, "O": 68, "Ta": 7, "Zr": 23}, "structure": {"method": "A learned potential's quench, last relaxed in r²SCAN+rVV10 by our DFT code.", "cubic_cell_side_angstrom": 10.834, "positions_angstrom": {"Lu": [[2.89, 1.41, 10.32], [5.1, 4.08, 9.82], [6.16, 0.87, 10.82]], "O": [[2.2, 6.16, 8.51], [0.03, 8.83, 4.36], [6.58, 1.93, 2.1], [4.02, 4.77, 1.03], [8.14, 0.36, 0.76], [8.1, 0.26, 3.83], [0.8, 6.5, 5.64], [1.16, 1.77, 0.71], [10.61, 0.75, 6.23], [1.39, 0.96, 8.54], [5.17, 10.51, 7.32], [5.2, 0.7, 4.86], [8.26, 3.48, 3.55], [0.46, 8.72, 7.15], [5.25, 10.52, 1.62], [0.9, 6.2, 2.96], [9.13, 7.08, 3.83], [3.52, 2.41, 7.17], [6.65, 4.2, 0.56], [2.93, 4.87, 3.56], [1.97, 6.75, 0.32], [7.96, 7.48, 7.3], [5.67, 5.09, 3.12], [10.06, 6.68, 1.16], [6.28, 9.11, 5.28], [4.11, 9.68, 3.67], [10.37, 6.39, 8.0], [1.4, 8.9, 2.13], [9.18, 5.15, 9.99], [6.31, 5.99, 9.64], [5.49, 8.05, 7.65], [9.51, 2.46, 8.95], [5.96, 3.21, 5.77], [2.76, 9.0, 8.27], [10.51, 0.73, 2.85], [8.85, 9.39, 5.93], [1.01, 3.67, 6.8], [7.65, 4.63, 7.65], [7.93, 7.78, 10.82], [10.79, 3.8, 3.7], [4.46, 2.85, 3.47], [9.13, 2.82, 6.43], [3.45, 7.73, 5.67], [0.61, 4.57, 0.86], [3.65, 7.3, 2.44], [6.92, 9.85, 9.37], [7.51, 0.79, 7.03], [2.1, 2.42, 4.7], [0.63, 4.32, 9.13], [6.61, 8.37, 2.74], [5.97, 2.3, 8.94], [6.35, 5.79, 5.41], [3.04, 4.97, 6.06], [4.44, 8.34, 0.08], [2.52, 0.34, 2.22], [9.85, 9.31, 1.67], [9.31, 5.37, 5.85], [9.36, 3.1, 1.13], [7.92, 5.75, 1.98], [4.58, 4.96, 7.94], [10.55, 0.01, 10.58], [4.44, 0.18, 9.78], [9.4, 10.34, 8.48], [3.01, 3.43, 9.51], [2.68, 0.05, 5.62], [2.1, 10.1, 10.8], [4.59, 2.38, 0.55], [10.64, 8.32, 9.91]], "Ta": [[10.64, 7.85, 2.64], [5.43, 3.51, 1.9], [7.74, 5.95, 0.06], [9.25, 1.19, 7.57], [2.56, 4.38, 7.95], [2.69, 5.9, 1.83], [0.7, 10.67, 1.39]], "Zr": [[4.61, 4.5, 4.81], [8.8, 9.59, 10.48], [0.31, 6.31, 10.11], [2.04, 7.44, 6.95], [6.31, 6.15, 7.56], [3.56, 9.23, 1.64], [7.09, 6.74, 3.54], [1.31, 4.7, 4.78], [4.31, 9.48, 5.72], [7.17, 9.4, 7.21], [9.93, 4.79, 2.28], [0.88, 9.78, 8.99], [4.64, 9.16, 9.2], [8.55, 1.71, 2.39], [1.76, 1.58, 6.54], [9.81, 7.46, 6.21], [3.38, 1.08, 3.88], [9.89, 10.49, 4.63], [10.81, 2.98, 10.58], [9.71, 4.51, 7.81], [7.87, 3.98, 5.45], [6.2, 10.27, 3.41], [5.46, 1.69, 7.13]]}}, "density": {"method": "The volume that VASP's r²SCAN+rVV10 gave after the learned potential's quench.", "known_error": "It was 4% from the measured density (root mean square) in 45 oxide glasses and dense films.", "g_per_cm3": 6.5}, "thermal_conductivity": {"method": "Calculated by the harmonic theory of Allen and Feldman, in r²SCAN+rVV10 without spin, by our plane-wave PAW DFT code. That relaxed the cell's atoms again at its volume, to 0.003 eV/Å, and found its force constants by perturbation theory, at 500 eV and Γ. They were interpolated to 4×4×4 wavevectors, with the long-ranged forces of the Born charges. A mode's diffusivity sums its couplings to the others by the heat flux, and we gave that sum's delta function a Gaussian's standard deviation of 1.1 meV, which is four spacings of the lower half of the modes. The modes have Bose–Einstein statistics, and the structure is frozen at every temperature. Anharmonicity, the long free paths of sound waves, any electrons' heat and a film's interfaces are left out.", "known_error": "It usually reads low, and it failed its check on films. For about 55 bulk oxide glasses at room temperature, it gave a median 0.8 of the measured value, and 0.65 to 1.1 for eight in ten. About a quarter of those were measured as diffusivities, which we multiplied by our own heat capacities. For 19 oxide and nitride films the median was 0.8 too, but that range was 0.5 to 1.6, and it predicted the changes between one laboratory's films no better than assuming none. In–Zn and In–Ga–Zn oxides read 0.45 to 0.75, and no oxide of Hf or Zr could be checked. Other temperatures are nearly unchecked, and the cold values can be much lower still, as Si₃N₄'s was at 100 K.", "cautions": ["Some of these results are doubtful; see the notes after them."], "at_300_k_w_per_m_k": 0.912, "along_x_y_and_z_at_300_k_w_per_m_k": [0.898, 0.915, 0.923], "by_temperature_w_per_m_k": {"100 K": 0.443, "150 K": 0.622, "200 K": 0.752, "250 K": 0.846, "300 K": 0.912, "400 K": 0.995, "500 K": 1.04, "600 K": 1.07}, "notes_on_the_results": {"cautions": ["In this cell, some interpolated modes away from Γ are imaginary, and are left out."]}}, "dielectric_response": {"method": "Perturbation theory in r²SCAN+rVV10 by our DFT code, on a shifted 2×2×2 mesh, with the ions' part from the harmonic modes at Γ. One soft mode can dominate that part in a cell.", "known_error": "These weren't themselves checked against measurements. In 356 oxide cells both constants were a median 2% above those of a method in VASP, whose static constant erred by about 25% against measured oxides. That one was 1.6 to 1.8 times too high for five of nine films with much La or Zr, and only 0.4 to 0.6 of the four highest measured constants, those of Nb₂O₅, SrTa₂O₆, LaLuO₃ and a bismuth borate.", "electronic_dielectric_constant": 4.65, "static_dielectric_constant": 22.9, "mean_born_charges_e": {"Lu": 3.8, "O": -2.56, "Ta": 6.11, "Zr": 5.2}}, "notes_on_the_results": {"remarks": ["2 of the 6 melts showed Bragg peaks at first, and ended amorphous only when cooled again, faster."]}, "run_times": ["r²SCAN+rVV10 relaxation, perturbation theory with a field and Allen–Feldman sums in our DFT code (101 atoms): 572 s on 16 vCPUs (AMD EPYC)."]}